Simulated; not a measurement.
{"formula": "Ce3PdPt2InSn2", "space_group": "Amm2", "property": "magnetic ground state among collinear orders", "method": {"name": "r²SCAN", "program": "dft", "known_error": "On compounds of Ce, Yb and the actinides in our tests, it told rightly whether a magnet has a net moment or is an antiferromagnet in 29 of 41, and gave moments to 30 of 43 that have no magnetic order. Its competing phases and elements may have used any of our builds. Put on one zero, their energies agreed within 0.13 meV per atom in nine of ten, but about one magnetic run in fifty ended in another state."}, "notes": ["The moments are spins alone, and a site's is that within a sphere whose radius is about 0.4 of its atom's shortest bond.", "A label such as Ce1 counts that element's sites, in the structure's order.", "The values with spin–orbit coupling rest on a further run, with no atom moved and the spins started along c. All the others leave it out. A small change in Ce's spin doesn't show that the coupling matters little.", "r²SCAN leaves the 4f electron of trivalent Ce at the Fermi level, which can make an insulator a metal. A partly filled 4f shell has several states in r²SCAN, and a calculation can end in one that is up to 0.1 eV per atom above the lowest.", "r²SCAN can give a metal moments that are too large, or that the real one lacks, and can choose the wrong order.", "The moment on Ce is the spin alone, without the orbital moment, which opposes the spin and is usually larger."], "caution": "Some of these results are doubtful; see the notes after them.", "values": {"magnetic_order": "antiferromagnetic", "kind_of_order_is_decided_in_this_method": false, "net_moment_μB_per_formula_unit": 0.0, "site_moments_μB": {"Ce1": [0.93, -0.93], "Ce2": [0.94, -0.94]}, "with_spin_orbit": {"sizes_of_spin_moments_μB": {"Ce": 0.88}}, "without_it_on_the_same_k_points": {"sizes_of_spin_moments_μB": {"Ce": 0.94}}, "list_of_orders": [{"order": "the ground state's order (spins opposed in none of the Ce1–Ce2 pairs at 3.94 Å, none of the Ce2–Ce2 pairs at 3.95 Å and all of the Ce1–Ce1 pairs at 4.16 Å)", "energy_meV_per_magnetic_atom": -1.4}, {"order": "spins opposed in none of the Ce1–Ce2 pairs at 3.94 Å, all of the Ce2–Ce2 pairs at 3.95 Å and all of the Ce1–Ce1 pairs at 4.16 Å", "energy_meV_per_magnetic_atom": -1.2}, {"order": "spins opposed in none of the Ce1–Ce2 pairs at 3.94 Å, half of the Ce2–Ce2 pairs at 3.95 Å and all of the Ce1–Ce1 pairs at 4.16 Å", "energy_meV_per_magnetic_atom": -1.1}, {"order": "spins opposed in all of the Ce1–Ce2 pairs at 3.94 Å, all of the Ce2–Ce2 pairs at 3.95 Å and all of the Ce1–Ce1 pairs at 4.16 Å", "energy_meV_per_magnetic_atom": -0.7}, {"order": "parallel spins", "energy_meV_per_magnetic_atom": 0}]}, "structure": {"cell": {"a": 4.16, "b": 13.19, "c": 7.601}, "sites": [["Ce", "2a", 0, 0, 0], ["Ce", "4d", 0, 0.2088, 0.3709], ["Pd", "2a", 0, 0, 0.5875], ["Pt", "4e", 0.5, 0.166, 0.0809], ["In", "2b", 0.5, 0, 0.3336], ["Sn", "4e", 0.5, 0.1243, 0.7031]], "relaxed_in": "r²SCAN", "starting_structure": "a calculated one from the Open Quantum Materials Database"}, "ground_state": {"method": "r²SCAN", "program": "dft", "energy_above_hull_meV_per_atom": 0}, "notes_on_the_results": {"notes": ["By their coarse meshes of k-points, the list's energies can be several meV off.", "The magnetic order is undecided, since the lowest states are too close to rank with confidence. One of them has a net moment of 2.9 μB per formula unit, and the values are for another. Spins are parallel out to 3.96 Å, and opposed in all of the Ce1–Ce1 pairs at 4.16 Å and in all of the Ce2–Ce2 pairs at 4.16 Å. The spins form alternating (100) layers, 4.2 Å apart.", "This is the lowest state found from 11 collinear starts. The list's distances and energies, per Ce, are from rougher runs with fewer k-points, on the structure relaxed from parallel spins. With the full k-points, and relaxed only where that promised a gain, this state lies 1.1 meV per Ce below parallel spins. Relaxing this order promised next to no gain, so its structure is the one to which the parallel start relaxed. The list leaves out further states, from −0.2 up."]}}